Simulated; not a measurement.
{"formula": "Sn3VBr8", "space_group": "R-3m", "property": "effective masses", "method": {"name": "r²SCAN+U+rVV10 without spin–orbit coupling or phonons, as the bare bands' conductivity masses, averaged over each edge's carriers at 300 K", "program": "The DFT code and BoltzTraP2 26.3.1", "known_error": "We have no test on magnets, whose masses depend strongly on the functional and the U."}, "notes": ["A carrier's mass is the harmonic mean over directions.", "The distance to the next band is the least at one k-point, among the states within 0.1 eV of the edge.", "The masses are averaged over magnetic domains.", "Spin–orbit coupling on its heavy atoms can change the masses markedly.", "The moments are held in their order, which a real crystal may have lost at 300 K. Another order, even of nearly the same energy, can halve or double a heavy mass.", "These masses can depend strongly on the U, and with the same U two codes differed by a quarter in one of our tests. Real carriers in such a crystal may hop as small polarons, which are left out.", "The remaining notes are on the crystal's structure and ground state.", "In our tests on five chlorides and bromides, the gap in r²SCAN with a U was up to 1.5 eV too narrow.", "r²SCAN+U+rVV10 can choose the wrong magnetic order, or give one to a crystal that really has none."], "structure": {"cell": {"a": 8.4, "c": 18.975}, "sites": [["Sn", "9d", 0.5, 0, 0.5], ["V", "3b", 0, 0, 0.5], ["Br", "6c", 0, 0, 0.2562], ["Br", "18h", 0.1505, 0.8495, 0.5825]], "relaxed_in": "r²SCAN+U+rVV10 (U = 1 eV on V)", "starting_structure": "a calculated one from the Alexandria database"}, "values": {"electron_mass_mₑ": 0.67, "electron_masses_by_direction_mₑ": {"in the ab plane": 0.45, "along c": 43}, "electron_density_of_states_mass_mₑ": 1.5, "effective_density_of_conduction_states_at_300_K_per_cm3": 4.5e+19, "distance_to_the_next_conduction_band_of_its_spin_eV": 0.25, "hole_mass_mₑ": 2.4, "hole_masses_by_direction_mₑ": {"in the ab plane": 2.0, "along c": 3.8}, "hole_density_of_states_mass_mₑ": 3.1, "effective_density_of_valence_states_at_300_K_per_cm3": 1.4e+20, "distance_to_the_next_valence_band_of_its_spin_eV": 0.02}, "ground_state": {"method": "r²SCAN+U+rVV10", "program": "dft", "energy_above_hull_meV_per_atom": 57, "magnetic_order": "antiferromagnetic"}, "notes_on_the_results": {"notes": ["The magnetic cell is twice as large as the crystal's primitive cell. That folds the bands, so the next band can be the same one, brought from another wavevector.", "The remaining notes are on the crystal's structure and ground state.", "The spins lie 8.0 Å or more apart and hardly couple, so they would be paramagnetic at all but the lowest temperatures."]}, "run_times": {"this_property": ["r²SCAN+U+rVV10 single point with band energies, 7 runs (24 atoms, 64 k-points, spin-polarised): from 22 s (bands at 1 k-point) to 4.9 min (bands at 320 k-points) on 16 vCPUs, summing to 15 min.", "BoltzTraP2, band interpolation and Boltzmann transport (24 atoms, 14 bands, 579 irreducible k-points): 12 s on 4 vCPUs (AMD EPYC).", "Together these used 3.9 vCPU-hours."]}}